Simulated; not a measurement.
{"material": "amorphous SiO₂/largely crystalline HfO₂ with an oxide layer of 75% Gd and 25% Th", "family": "dipole layers between amorphous silica and largely crystalline hafnia", "design": {"dopant": "Gd", "codopant": "Th", "share": 25}, "added_cations_1e14_per_cm2": {"Gd": 5.44, "Th": 1.81}, "method": "Learned potentials made this structure. NEP89 quenched the two films, and PET-MAD relaxed them, and then, with every mass set to 25 u, melted the middle of the stack at 5000 K, held it at 3200 K for 4.5 ps, cooled it to 1400 K in 9 ps and then to 100 K, and relaxed it. r²SCAN in VASP at 420 eV (PAW, Γ point, dipole correction) then relaxed it for up to 12 steps, towards 0.12 eV/Å. Atoms tagged 0 stayed where the potentials put them, and those tagged 2 moved as one body. A threshold shift is the vacuum step of a blank, which is the same stack with a layer of HfO₂, less this stack's. The learned potential is poor for open 4f shells, so it melted Y in place of Gd, and only the DFT relaxation tells the two apart. There Gd is trivalent, with its 4f electrons held in the core, so their levels are left out of the gap. Our DFT code has no PAW file of Eu, Gd or Yb with 4f in the core, so VASP calculated these cells. The undoped ones are our DFT code's.", "check_against_measurements": "This method missed its check: for six elements, differences between mean shifts were 0.32 V off, where 0.25 was allowed and predicting no change gives 0.44. That supports a large change's direction, and not its size. The other quantities are unchecked. Measured with Gd alone, in other stacks: about −0.35 V from a cap of unknown dose, though +0.11 V without the gate's silicon overlayer (Caraveo-Frescas et al., Applied Physics Letters, 2012). No measured shift was compared for Th.", "limits": "There is no silicon channel, gate metal or fixed charge, and the layer was put at the interface by hand. The potentials have no explicit long-range electrostatics. PET-MAD's energies favour large dipoles more than r²SCAN's do, so it probably exaggerates differences between layers. The slab's free faces can set its gap. The melt's height is fixed by an assumed volume for each oxide, which the added thickness mostly repeats.", "note": "This is one small glass. Its step scatters from glass to glass by 0.6 to 1.2 V, depending on the layer, so only the mean of many is a prediction. A state's shares are of its weight inside VASP's PAW spheres, and another division would give other shares.", "zero_of_the_shifts": "The blank only adds HfO₂ to HfO₂, which should shift nothing, yet its vacuum step lies 0.26 ± 0.05 V from that of the stack with no layer, for an unknown cause. So the zero of these shifts is unsure by about that much, and those from the blank were mostly more negative than the measured ones.", "threshold_shift_of_all_cells_V": {"mean": -0.355, "standard_error": 0.073, "cells": 128, "mean_from_the_stack_with_no_layer": -0.09}, "r2SCAN": {"vacuum_step_hafnia_less_silica_eV": -0.12, "slab_gap_eV": 3.965, "highest_filled_state_shares": {"O": 0.9, "Si": 0.0, "Hf": 0.08, "Th": 0.0, "Gd": 0.02}, "lowest_empty_state_shares": {"O": 0.25, "Si": 0.07, "Hf": 0.19, "Th": 0.34, "Gd": 0.14}, "threshold_shift_V": -0.796, "largest_force_left_eV_per_angstrom": 0.094, "dopants": {"Gd": {"effective_coordination_number": 5.23, "oxygen_bond_angstrom": 2.289, "share_of_its_oxygens_on_Si": 0.52, "share_of_its_oxygens_on_Hf": 0.58}, "Th": {"effective_coordination_number": 4.56, "oxygen_bond_angstrom": 2.254, "share_of_its_oxygens_on_Si": 0.3, "share_of_its_oxygens_on_Hf": 0.6}}, "Si_O_Si_bridges": 39, "oxygens_on_one_Si": 18, "O_O_bonds": 0}, "structure_from_the_learned_potentials": {"cell_angstrom": [10.5, 10.5, 30.0], "elements": "O O O O O O O O O O Si O O Si O Si O Si Si Si O O Si O Si Si O O O O O O O O O Si Si Si Si O O O O Si Si Si Si O O O O O O Si O Si Si Si O Si Si O O O Si O O O O O O O O O Hf O O Hf O O O O Hf Hf O Hf Hf O O O O O O O Hf Hf Hf O O O Hf O O O O Hf O O O O O Hf Hf O O O O Hf O O O Hf Hf O O Hf Hf O O O Hf O Hf O O Hf Hf O Hf O Hf O O O Th O O Gd O Gd Gd O Gd Gd O Gd O O O O O O O O Th", "tags": "111111010110011001101100110001111110100000001100101011010100010101000000212212122222111121121111122112211112221212222211212122112222211111212211111111111111111111111", "positions_angstrom": [[10.197, 4.474, 10.779], [2.321, 6.365, 13.219], [5.013, 8.321, 16.434], [9.834, 1.559, 13.086], [7.658, 7.705, 17.35], [0.221, 3.026, 15.275], [4.453, 9.65, 6.997], [0.622, 0.434, 14.891], [8.537, 1.467, 6.548], [8.618, 6.884, 10.826], [3.208, 5.56, 12.096], [7.376, 3.233, 5.235], [0.946, 4.693, 7.237], [4.812, 0.433, 12.248], [5.88, 0.211, 10.912], [6.876, 3.673, 9.159], [5.668, 2.308, 6.76], [7.727, 8.238, 10.972], [1.199, 3.75, 10.621], [7.638, 4.477, 6.276], [7.609, 4.573, 10.262], [7.01, 2.115, 9.722], [7.037, 1.801, 6.02], [3.736, 7.984, 9.056], [9.99, 1.751, 14.665], [9.926, 10.086, 9.779], [4.227, 7.091, 6.649], [0.634, 2.072, 6.829], [2.06, 8.692, 7.13], [9.786, 9.707, 16.842], [1.286, 2.736, 11.81], [4.324, 6.397, 11.162], [0.285, 10.455, 11.046], [0.396, 2.391, 17.73], [7.608, 3.483, 12.923], [10.15, 5.696, 7.261], [8.334, 7.804, 13.837], [1.544, 3.213, 7.566], [5.978, 0.838, 9.408], [6.539, 0.26, 5.644], [0.088, 8.867, 8.963], [5.784, 6.479, 8.626], [7.687, 3.846, 7.774], [4.573, 2.698, 7.886], [6.627, 8.224, 16.253], [4.956, 7.194, 9.875], [0.469, 8.68, 7.381], [9.09, 5.178, 6.136], [6.189, 8.068, 10.489], [5.279, 3.87, 8.801], [7.698, 8.594, 12.556], [10.352, 9.984, 6.605], [2.306, 4.923, 10.895], [0.01, 9.46, 15.426], [9.738, 0.863, 8.735], [3.945, 3.808, 14.584], [5.798, 6.813, 7.018], [9.02, 5.434, 10.227], [4.536, 1.378, 8.842], [9.944, 0.983, 7.135], [3.575, 8.362, 7.467], [2.835, 6.713, 16.721], [6.461, 5.6, 6.19], [3.604, 1.22, 11.612], [6.073, 9.755, 6.86], [5.975, 1.137, 13.235], [9.519, 5.755, 8.754], [6.605, 8.215, 6.708], [3.15, 3.108, 7.226], [6.627, 10.364, 8.276], [1.504, 2.949, 9.154], [10.481, 7.232, 6.864], [4.74, 1.351, 22.947], [5.483, 2.745, 19.606], [1.238, 8.072, 24.337], [1.236, 9.326, 22.754], [3.083, 8.006, 20.814], [6.487, 5.488, 23.236], [4.313, 9.517, 18.898], [1.24, 6.601, 22.949], [6.486, 4.113, 24.707], [8.234, 9.328, 22.754], [9.988, 5.49, 23.237], [4.74, 2.821, 24.338], [6.36, 10.388, 21.08], [1.23, 4.226, 20.643], [10.198, 1.293, 19.332], [8.788, 5.327, 18.641], [8.237, 6.604, 22.947], [9.415, 8.888, 14.386], [6.708, 7.854, 20.515], [1.241, 4.075, 22.757], [10.02, 5.461, 21.138], [8.437, 0.048, 18.962], [3.169, 8.694, 17.456], [1.616, 9.32, 20.517], [1.616, 6.376, 15.148], [2.99, 1.673, 24.764], [2.987, 4.114, 24.715], [1.527, 0.467, 19.186], [8.246, 6.083, 20.414], [9.983, 1.675, 24.764], [2.99, 6.925, 24.765], [3.107, 10.442, 16.502], [8.608, 1.394, 15.359], [9.741, 4.047, 17.257], [1.251, 4.828, 18.644], [6.487, 9.365, 24.712], [8.238, 1.356, 22.938], [4.738, 6.603, 22.945], [3.15, 0.051, 21.135], [9.985, 0.238, 23.238], [4.622, 4.297, 20.631], [6.486, 6.922, 24.764], [9.988, 6.924, 24.763], [4.744, 9.328, 22.752], [4.735, 4.076, 22.756], [2.987, 0.239, 23.237], [2.953, 5.357, 21.164], [7.016, 7.426, 14.821], [1.237, 1.351, 22.954], [4.877, 8.826, 20.746], [4.739, 8.072, 24.336], [10.066, 10.327, 20.992], [2.988, 9.366, 24.706], [8.238, 2.822, 24.333], [7.932, 0.609, 17.068], [6.467, 5.234, 21.041], [8.238, 4.08, 22.751], [6.492, 1.672, 24.761], [8.237, 8.073, 24.338], [9.986, 4.116, 24.708], [6.49, 0.236, 23.236], [2.912, 3.036, 20.344], [8.387, 2.476, 18.02], [2.962, 4.854, 17.671], [8.1, 9.42, 20.619], [1.207, 8.37, 15.527], [1.238, 2.824, 24.341], [3.595, 2.21, 14.666], [2.989, 5.486, 23.241], [9.983, 9.366, 24.709], [6.956, 9.78, 15.842], [1.458, 8.383, 18.593], [7.853, 1.646, 12.151], [4.23, 9.84, 13.288], [4.612, 5.158, 18.702], [3.722, 1.316, 19.374], [8.433, 9.548, 10.278], [4.964, 0.213, 15.217], [1.661, 0.833, 12.383], [4.009, 4.465, 13.065], [2.015, 1.879, 16.315], [7.31, 5.023, 14.361], [3.494, 2.898, 17.542], [9.848, 7.526, 17.855], [9.231, 7.819, 19.926], [6.073, 1.443, 16.92], [8.924, 6.351, 13.617], [8.04, 4.294, 16.192], [10.408, 2.743, 20.531], [5.336, 4.201, 15.362], [2.688, 4.52, 15.475], [0.086, 5.795, 16.32], [6.263, 3.536, 17.632]]}, "structure_after_r2SCAN": {"cell_angstrom": [10.5, 10.5, 30.0], "elements": "O O O O O O O O O O Si O O Si O Si O Si Si Si O O Si O Si Si O O O O O O O O O Si Si Si Si O O O O Si Si Si Si O O O O O O Si O Si Si Si O Si Si O O O Si O O O O O O O O O Hf O O Hf O O O O Hf Hf O Hf Hf O O O O O O O Hf Hf Hf O O O Hf O O O O Hf O O O O O Hf Hf O O O O Hf O O O Hf Hf O O Hf Hf O O O Hf O Hf O O Hf Hf O Hf O Hf O O O Th O O Gd O Gd Gd O Gd Gd O Gd O O O O O O O O Th", "tags": "111111010110011001101100110001111110100000001100101011010100010101000000212212122222111121121111122112211112221212222211212122112222211111212211111111111111111111111", "positions_angstrom": [[10.209, 4.493, 10.773], [2.38, 6.39, 13.119], [5.147, 8.357, 16.249], [9.986, 1.666, 12.952], [7.794, 7.814, 17.268], [0.25, 3.027, 15.229], [4.453, 9.65, 6.997], [0.697, 0.446, 14.758], [8.537, 1.467, 6.548], [8.622, 6.936, 10.754], [3.228, 5.57, 11.987], [7.376, 3.233, 5.235], [0.946, 4.693, 7.237], [4.799, 0.517, 12.169], [5.878, 0.169, 10.885], [6.876, 3.673, 9.159], [5.668, 2.308, 6.76], [7.734, 8.279, 10.914], [1.228, 3.802, 10.6], [7.638, 4.477, 6.276], [7.592, 4.628, 10.23], [7.014, 2.109, 9.713], [7.037, 1.801, 6.02], [3.736, 7.984, 9.056], [10.072, 1.767, 14.537], [9.979, 10.111, 9.783], [4.227, 7.091, 6.649], [0.634, 2.072, 6.829], [2.06, 8.692, 7.13], [9.872, 9.75, 16.679], [1.439, 2.859, 11.83], [4.387, 6.412, 11.135], [0.357, 10.506, 11.025], [0.465, 2.459, 17.664], [7.636, 3.293, 12.726], [10.15, 5.696, 7.261], [8.401, 7.8, 13.716], [1.544, 3.213, 7.566], [5.978, 0.838, 9.408], [6.539, 0.26, 5.644], [0.088, 8.867, 8.963], [5.784, 6.479, 8.626], [7.687, 3.846, 7.774], [4.573, 2.698, 7.886], [6.773, 8.254, 16.131], [4.974, 7.217, 9.854], [0.469, 8.68, 7.381], [9.09, 5.178, 6.136], [6.209, 8.12, 10.413], [5.279, 3.87, 8.801], [7.678, 8.637, 12.5], [10.352, 9.984, 6.605], [2.305, 5.03, 10.756], [0.081, 9.473, 15.263], [9.738, 0.863, 8.735], [3.95, 3.762, 14.408], [5.798, 6.813, 7.018], [9.022, 5.448, 10.227], [4.536, 1.378, 8.842], [9.944, 0.983, 7.135], [3.575, 8.362, 7.467], [2.986, 6.748, 16.587], [6.461, 5.6, 6.19], [3.748, 1.474, 11.492], [6.073, 9.755, 6.86], [5.981, 1.034, 13.223], [9.519, 5.755, 8.754], [6.605, 8.215, 6.708], [3.15, 3.108, 7.226], [6.627, 10.364, 8.276], [1.504, 2.949, 9.154], [10.481, 7.232, 6.864], [5.073, 1.37, 22.754], [5.795, 2.827, 19.414], [1.571, 8.092, 24.144], [1.568, 9.345, 22.561], [3.381, 8.031, 20.612], [6.82, 5.507, 23.044], [4.598, 9.493, 18.723], [1.573, 6.62, 22.756], [6.819, 4.132, 24.514], [8.567, 9.347, 22.561], [10.321, 5.509, 23.044], [5.073, 2.84, 24.146], [6.655, 10.412, 20.879], [1.554, 4.225, 20.48], [10.506, 1.283, 19.253], [9.012, 5.336, 18.471], [8.57, 6.623, 22.754], [9.49, 8.905, 14.209], [6.99, 7.884, 20.383], [1.574, 4.094, 22.564], [10.342, 5.465, 20.949], [8.701, 0.139, 18.833], [3.369, 8.673, 17.386], [1.932, 9.356, 20.372], [1.746, 6.396, 15.037], [3.323, 1.692, 24.571], [3.32, 4.133, 24.522], [1.826, 0.526, 18.994], [8.551, 6.075, 20.274], [10.316, 1.694, 24.571], [3.323, 6.944, 24.572], [3.184, 10.373, 16.418], [8.649, 1.328, 15.113], [9.815, 4.066, 17.031], [1.546, 4.87, 18.518], [6.82, 9.384, 24.519], [8.571, 1.375, 22.745], [5.071, 6.622, 22.752], [3.478, 0.06, 20.947], [10.318, 0.258, 23.045], [4.924, 4.34, 20.457], [6.82, 6.941, 24.571], [10.321, 6.943, 24.57], [5.077, 9.346, 22.559], [5.068, 4.095, 22.563], [3.32, 0.258, 23.044], [3.271, 5.381, 20.983], [7.145, 7.4, 14.74], [1.57, 1.37, 22.761], [5.18, 8.839, 20.582], [5.072, 8.091, 24.144], [10.384, 10.31, 20.823], [3.321, 9.384, 24.513], [8.571, 2.842, 24.14], [8.058, 0.616, 16.944], [6.764, 5.264, 20.864], [8.571, 4.099, 22.558], [6.825, 1.69, 24.568], [8.57, 8.092, 24.145], [10.319, 4.135, 24.515], [6.823, 0.255, 23.043], [3.24, 3.055, 20.189], [8.431, 2.517, 17.65], [3.174, 4.886, 17.494], [8.384, 9.433, 20.451], [1.227, 8.343, 15.402], [1.571, 2.843, 24.148], [3.538, 2.184, 14.503], [3.322, 5.505, 23.048], [10.316, 9.385, 24.516], [7.101, 9.793, 15.664], [1.663, 8.425, 18.491], [7.945, 1.359, 12.198], [3.995, 9.976, 13.109], [4.85, 5.178, 18.484], [4.114, 1.328, 19.182], [8.467, 9.62, 10.294], [5.029, 0.145, 15.145], [1.844, 0.897, 12.37], [4.007, 4.428, 12.899], [2.095, 1.822, 16.319], [7.357, 4.943, 14.061], [3.701, 2.922, 17.36], [10.058, 7.541, 17.684], [9.468, 7.82, 19.764], [6.137, 1.344, 16.879], [8.967, 6.356, 13.384], [8.128, 4.395, 15.952], [10.742, 2.734, 20.428], [5.39, 4.108, 15.128], [2.782, 4.55, 15.337], [0.226, 5.78, 16.171], [6.369, 3.543, 17.364]]}, "run_times": ["melt and quench of 2 cells with the learned potential PET-MAD, 64 runs (165 atoms): 2,091 to 6,829 s each on 4 vCPUs (AMD EPYC, Intel Xeon).", "r²SCAN relaxation in VASP, 128 runs (165 atoms): 1,042 to 4,880 s each on 16 vCPUs (AMD EPYC, Intel Xeon).", "HSE06 single point in VASP, 4 runs (165 atoms): 1,781 to 2,546 s each on 16 vCPUs (AMD EPYC)."]}